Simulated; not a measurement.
{"formula": "Zr6CN2", "space_group": "P-31m", "property": "plasma frequency and Fermi velocity", "method": {"name": "r²SCAN", "program": "The DFT code and BoltzTraP2 26.3.1", "known_error": "In our tests on 28 metals, its plasma frequencies missed the measured ones by 13% in the median and were mostly too high, most of all in the magnets Fe and FeSn, at 1.7 and 2.6 times the measured."}, "notes": ["BoltzTraP2 interpolated the bands from 416 irreducible k-points. The sums over the Fermi surface are at 300 K, without spin–orbit coupling. The plasma frequency is Drude's, unscreened. All electrons are taken to have one mean free path λ, which isn't calculated. Correlations that make electrons heavier are left out.", "These are the figures of the magnetic order that is given, and can change much with that order."], "caution": "The crystal's structure or ground state is in some doubt; see the notes after the results.", "values": {"plasma_frequency_eV": 2.96, "rms_fermi_velocity_1e5_m_per_s": 3.33, "resistivity_times_mean_free_path_1e-16_ohm_m2": 20.6, "lowest_plasma_frequency_eV": 2.92, "highest_plasma_frequency_eV": 3.03, "resistivity_times_mean_free_path_along_best_axis_1e-16_ohm_m2": 19.0, "resistivity_times_mean_free_path_along_worst_axis_1e-16_ohm_m2": 21.5, "spin_polarisation_of_current_percent": 36}, "structure": {"cell": {"a": 5.704, "c": 5.323}, "sites": [["Zr", "6k", 0.3351, 0, 0.2391], ["C", "1a", 0, 0, 0], ["N", "2c", "1/3", "2/3", 0]], "relaxed_in": "r²SCAN", "starting_structure": "a calculated one from the Alexandria database"}, "ground_state": {"method": "r²SCAN", "program": "dft", "energy_above_hull_meV_per_atom": 41, "magnetic_order": "ferromagnetic", "kind_of_order_is_decided_in_this_method": false}, "notes_on_the_results": {"notes": ["The plasma frequency is 2.92 eV in the ab plane and 3.03 along c, with a root mean square of 2.96.", "The resistivity times λ is 21.5 × 10⁻¹⁶ Ω m² in the ab plane and 19.0 along c, with a harmonic mean of 20.6.", "The mean plasma frequency is 2.44 eV for the majority spin and 1.68 eV for the minority spin, which add in squares. In these sums the two spins have 0.27 and 0.24 states per eV and atom, with root-mean-square velocities of 3.76 and 2.76 × 10⁵ m/s. With one relaxation time, the current's spin polarisation is 36%, in favour of the majority spin.", "The remaining notes are on the crystal's structure and ground state.", "The magnetic order is undecided, since a rougher run with opposed spins, which are slight within the atomic spheres, ended near or below parallel spins and wasn't followed up. DFT often gives a metal weak moments that the real one lacks, so this one's may not be real."]}, "run_times": {"this_property": ["r²SCAN single point with band energies, 5 runs (9 atoms, 768 k-points, spin-polarised): from 20 s (bands at 70 k-points) to 37 s (bands at 416 k-points) on 16 vCPUs (AMD EPYC), summing to 2.1 min.", "BoltzTraP2, band interpolation and Boltzmann transport, 3 runs (9 atoms): from 5 s (13 bands, 70 irreducible k-points) to 8 s (15 bands, 416 irreducible k-points) on 4 vCPUs (Intel Xeon), summing to 19 s.", "Together these used 35 vCPU-minutes."]}}